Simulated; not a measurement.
{"fragment": "HCl", "formula": "HCl", "covered_by": "Cl*, 8 in the cell, or 8.5 a nm²", "face": "NiAl(110)", "about": "Part of a network of reactions for the thermal atomic layer deposition of NiAl on itself. The slab was cut from the crystal at rev-vdW-DF2's lattice (a = 2.881 Å), and is 6.2 Å thick, with its lowest 50% of atoms held and Al and Ni outermost. In rev-vdW-DF2 it had the lowest surface energy of 8 endings of 5 low-index faces that aren't polar, each in its smallest cell, at chemical potentials midway between those of the film's equilibria with its two neighbouring solids. In rev-vdW-DF2's tests of this slab with Cl, CO and an adatom, a finer k-mesh than the energies' moved an energy of adsorption by up to 0.02 eV (1.2%), a wider cell (where the site was the same) by 0.01 eV (1.1%), and more held layers by 0.04 eV (2.9%), where the percentages are of those energies' mean size.", "method": "Plane-wave PAW DFT in our DFT code. rev-vdW-DF2 made the structures and vibrations, from starts that learned potentials proposed, and r²SCAN+rVV10, optB88-vdW and RPBE are single points on those structures. optB88-vdW is close kin to rev-vdW-DF2, so their agreement shows little. RPBE has no dispersion, so it binds large fragments too weakly, to the slab and to each other. A star marks what is adsorbed. Energies are electronic, with no zero-point energy unless they say so. PET-MAD ran with D3 dispersion. The slab is Al32Ni32, with its lowest 32 atoms held, in a cell of 0.94 nm² by 25 Å, with a dipole correction. Its k-mesh is 2×2 shifted for structures and 3×3 for energies, which are extrapolated from a Gaussian smearing of 0.2 eV. Each energy had a search for lower electronic states. rev-vdW-DF2's also tested for a magnet, and the other methods have spin only where it found one. In a bond or a structure the slab's atoms are marked (s) and the layer's (l), and z is from the slab's highest atom under the layer alone. Atoms count as bonded within 1.22 times the sum of their covalent radii plus 0.1 Å, and hollows of different stacking aren't told apart. Wavenumbers are with the slab held still, so by the reduced mass the stretch of a bond to one of its atoms is too low, by up to about half where that atom is much the lighter. The layer is held still too, so the stretch of a heavy atom's bond to one of its light atoms can be several times too low. The layer's copies are spectators, and whatever the equation names is added to them. Every structure has that same count, which stay whole on the slab but are arranged anew, and its energy is taken against the layer alone, as its own search arranged it, which needn't be the lowest way. What is added can squeeze the spectators into the rest of a small cell, which can cost more than on a wide face at this coverage. Only a metal atom that is added, bare or in a complex, may bond to spectators, and not if one of its ligands is their like. Any other bond to one counts as another species, and so as another step. Whether such a layer would form, or last at a process's temperature, isn't tested here.", "the_layer_alone_in_rev-vdW-DF2": {"copies_by_their_bonds": {"Cl to 2 Al and 1 Ni": 8}}, "known_errors": ["Against 9 binding energies of H, O and small molecules on Ru, Rh and Ir, derived from measurements, the mean absolute error was 0.33 eV (29% of the mean size) in rev-vdW-DF2, 0.49 (43%) in r²SCAN+rVV10, 0.33 (29%) in optB88-vdW and 0.29 (25%) in RPBE. In rev-vdW-DF2, all of them were too strong. RPBE's error is mostly that of NH₃ and two alkanes, which it binds too weakly or not at all. In rev-vdW-DF2, 7 differences between them of over 0.2 eV (0.61 on average) were 25% off, and 100% had the right sign. So rev-vdW-DF2 missed our pass mark (0.2 eV and 25%, with differences under 50% off and 85% right in sign). Trends between faces are barely tested. No measured case had a halogen, a precursor or a large ligand, or was on Mo or a compound.", "That check is of clean faces. Among spectators only two values were checked, water's binding among O on Ru and CO's barrier to burning among O on Rh (with 0.44 of a layer, against the measured 0.5), and the mean absolute error was 0.18 eV (20% of the mean size) in rev-vdW-DF2, 0.33 (37%) in r²SCAN+rVV10, 0.18 (21%) in optB88-vdW and 0.27 (30%) in RPBE. These are too few for a pass.", "A lower arrangement may exist. A fragment that is no step's reactant has seldom had such a start.", "Of 161 random states and tops on covered faces, a search twice as long from another seed found one lower by over 0.1 eV for 29 (18%), by 1.12 eV at most, and only a higher one for 25. It found one for 1 of the 2 that had none.", "In 14 random cases with no spin in the narrower cells, VASP's r²SCAN+rVV10 gave the saddles' heights over their two ends within 0.008 eV of this program's on average (1.0% of their mean size), and 0.04 eV at worst."], "search": "The learned potential PET-MAD relaxed 56 starts, and then 32 changes to the lowest. Some were set aside, as it bonded to a spectator (10 starts); a spectator rose out of contact with the slab (1 start). Another learned potential relaxed the lowest again. DFT relaxed 5 of the proposed structures.", "reaction": "HCl(g) → HCl*", "its_energy_eV": {"covered": {"rev-vdW-DF2": -0.14, "r²SCAN+rVV10": -0.15, "optB88-vdW": -0.19, "RPBE": 0.04, "range": "0.23 eV, 177% of their mean size (0.05 eV without RPBE)", "signs": "differ, but only by RPBE's"}, "clean": {"rev-vdW-DF2": -0.23, "r²SCAN+rVV10": -0.24, "optB88-vdW": -0.27, "RPBE": 0.0}}, "rise_from_the_clean_face_eV": {"rev-vdW-DF2": 0.09, "r²SCAN+rVV10": 0.09, "optB88-vdW": 0.08, "RPBE": 0.04, "range": "0.05 eV, of values near zero (0.01 eV without RPBE)", "signs": "agree"}, "in_rev-vdW-DF2": {"bonded": "it lies clear of the slab", "bonded_on_the_clean_face": "no bond to the slab", "bonds_to_the_slab_Å": "none, and the nearest contact is 4.19 Å", "own_bonds_Å": {"Cl1–H2": 1.3}, "bader_charge_e": -0.01, "bader_charges_e": {"Cl1": -0.29, "H2": 0.28}, "work_function_eV": {"the_layer_alone": 5.05, "with_it": 5.43}, "wavenumbers_cm-1": "4 34 56 177 201 2764", "to_the_nearest_spectators_Å": ["H2–Cl(l) 2.48", "Cl1–Cl(l) 3.68", "Cl1–Cl(l) 4.16"], "structure_Å": "Cl1 0.00 0.00 4.91; H2 0.66 -0.40 3.87; Cl(l) 1.83 -1.14 1.81; Cl(l) -1.49 1.21 1.77; Cl(l) -1.54 -2.27 1.79"}, "run_times": ["a search for a fragment's layers with the learned potential PET-MAD (80 atoms): 1,263 s on 16 vCPUs (AMD EPYC).", "anneals by molecular dynamics, and relaxations with a learned potential, and not DFT (72 atoms): 141 s on one shared H100.", "relaxations with a learned potential, and not DFT, 2 runs (72 to 74 atoms): 2 s each on one shared H100.", "rev-vdW-DF2 relaxation of a slab in our DFT code, 9 runs (72 to 74 atoms): 36 to 325 s each on 16 vCPUs (AMD EPYC, Intel Xeon).", "rev-vdW-DF2 single point on a slab in our DFT code, with a search for lower electronic states, 4 runs (72 to 74 atoms): 16 to 555 s each on 16 vCPUs (AMD EPYC, Intel Xeon).", "a search for a fragment's poses with the learned potential PET-MAD (66 atoms): 131 s on 16 vCPUs (AMD EPYC).", "a search for a fragment's poses among spectators with the learned potential PET-MAD (74 atoms): 234 s on 16 vCPUs (AMD EPYC).", "r²SCAN+rVV10 single point on a slab in our DFT code, with a search for lower electronic states, 2 runs (72 to 74 atoms): 93 to 136 s each on 16 vCPUs (AMD EPYC).", "optB88-vdW single point on a slab in our DFT code, with a search for lower electronic states, 2 runs (72 to 74 atoms): 37 to 45 s each on 16 vCPUs (AMD EPYC).", "RPBE single point on a slab in our DFT code, with a search for lower electronic states, 2 runs (72 to 74 atoms): 29 to 32 s each on 16 vCPUs (AMD EPYC, Intel Xeon).", "rev-vdW-DF2 force constants of an adsorbate by finite differences in our DFT code (74 atoms): 118 s on 16 vCPUs (AMD EPYC)."]}